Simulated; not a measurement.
{"formula": "Ca3Ir(CN)3", "space_group": "P6_3/m", "property": "surface energy and band edges", "of": {"face": "(1 1 -2 0)", "termination": "N (out of CN), with Ca (out of CaC) at 0.56 Å, N at 1.00 Å, C (out of CaC) at 1.19 Å, Ca at 1.55 Å, C (out of CN) at 1.87 Å and CaN at 2.05 Å beneath it as cut"}, "method": {"name": "r²SCAN on a slab, with HSE06 for the band edges that are marked so", "program": "dft", "known_error": "In our tests on ten faces, ionisation energies were on average 0.4 eV off in HSE06 and 0.8 in r²SCAN, and up to 1.1 and 1.7 too low (MgO), and seven faces' affinities 0.3 and 0.4 eV off on average, and up to 0.9 and 1.2; the surface energy is untested."}, "notes": ["The cut isn't flat, but goes round some atoms.", "The cut breaks 10.6 Ca–C (2.68 to 3.04 Å) and 10.6 Ca–N (2.36 to 2.80 Å) bonds per nm², for the two new faces together.", "The slab is bare and stoichiometric. A learned potential (PET-OMat) chose its cut and starting positions, from which r²SCAN relaxed it, with its middle held. A reconstruction may have been missed.", "The values leave out spin–orbit coupling."], "structure": {"cell": {"a": 8.564, "c": 5.067}, "sites": [["Ca", "6h", 0.3566, 0.0626, 0.25], ["Ir", "2c", "1/3", "2/3", 0.25], ["C", "6h", 0.1353, 0.7044, 0.25], ["N", "6h", 0.0185, 0.748, 0.25]], "relaxed_in": "r²SCAN", "starting_structure": "a guess, made by putting other elements into a known structure and scaling its cell", "slab": {"atoms": 100, "thickness_A": 21.4, "surface_cell": {"a": 5.07, "b": 14.83, "gamma": 90.0}}}, "values": {"surface_energy_J_per_m2": 0.7, "ionisation_energy_eV": 3.37, "electron_affinity_eV": 2.42, "ionisation_energy_hse06_eV": 3.49, "electron_affinity_hse06_eV": 2.06, "gap_at_face_eV": 0.95, "tensile_surface_stress_averaged_over_directions_N_per_m": 0.9, "outer_atoms_move_out_from_slab_middle_A": {"N": 0.03}}, "ground_state": {"method": "r²SCAN", "program": "dft", "energy_above_hull_meV_per_atom": 13, "magnetic_order": "none"}, "notes_on_the_results": {"notes": ["The band edges in HSE06 rest on its gap for the crystal, of 1.43 eV. In our tests on eight semiconductors of Ru or Ir, HSE06's gaps were 0.3 eV wider than measured on average, and r²SCAN's were the nearer in six.", "The remaining notes are on the crystal's structure and ground state.", "At its size, the gap in r²SCAN is typically 20 to 40% too narrow, by our tests, and can be under half the real one."]}, "run_times": {"this_property": ["The learned potential PET-OMat, first guess at the structure, which DFT may not use (20 atoms): 10 s on 4 vCPUs (AMD EPYC).", "The learned potential PET-OMat, screening and relaxations of candidate slabs, 4 runs: from 2.5 min (at most 128 atoms, 1 face) to 13 min (at most 128 atoms, 13 faces) on 16 vCPUs (AMD EPYC), summing to 25 min.", "r²SCAN relaxation in a fixed cell, 6 runs (cell with vacuum): from 15 s (80 atoms, 9 k-points, 4 steps) to 63 s (100 atoms, 10 k-points, 5 steps) on 16 vCPUs (AMD EPYC), summing to 3.0 min.", "r²SCAN single point, 7 runs (cell with vacuum): from 14 s (60 atoms, 16 k-points) to 49 s (100 atoms, 12 k-points) on 16 vCPUs (AMD EPYC), summing to 3.5 min.", "r²SCAN single point, 5 runs: from 19 s (20 atoms, 112 k-points) to 42 s (40 atoms, 8 k-points, cell with vacuum) on 4 vCPUs, summing to 2.5 min.", "r²SCAN single point with band energies, 3 runs (cell with vacuum): from 35 s (80 atoms, 16 k-points, bands at 8 k-points) to 2.4 min (100 atoms, 12 k-points, bands at 18 k-points) on 16 vCPUs (AMD EPYC), summing to 4.0 min.", "r²SCAN single point with band energies (20 atoms, 96 k-points, bands at 1 k-point): 14 s on 4 vCPUs (Intel Xeon).", "HSE06 single point with band energies (20 atoms, 96 k-points, bands at 1 k-point): 37 s on 16 vCPUs (AMD EPYC).", "HSE06 single point (20 atoms, 96 k-points): 1.8 min on 16 vCPUs (AMD EPYC).", "HSE06 single point with band energies (20 atoms, 96 k-points, bands at 1 k-point): 55 s on 16 vCPUs (AMD EPYC).", "HSE06 single point, 3 runs (cell with vacuum): from 51 s (60 atoms, 4 k-points) to 2.7 min (60 atoms, 8 k-points) on 16 vCPUs (AMD EPYC), summing to 4.5 min.", "Together these used 12 vCPU-hours.", "These runs were for 3 cuts of its faces together."]}}